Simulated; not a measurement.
{"formula": "Zr6IrN4", "space_group": "Cmcm", "property": "relaxed structure and formation energy", "method": {"name": "r²SCAN", "program": "dft", "known_error": "On compounds other than oxides and halides in our tests, it missed measured formation enthalpies by 0.06 eV per atom and volumes by 1.6% on average. Its competing phases and elements may have used any of our builds. Put on one zero, their energies agreed within 0.13 meV per atom in nine of ten, but about one magnetic run in fifty ended in another state."}, "notes": ["A learned potential took the relaxation's first steps, and DFT finished it. No distortion of lower symmetry was looked for, except any that an order of spins or orbitals brings, so the crystal may be unstable against one.", "The values with spin–orbit coupling rest on a further run, with no atom moved. All the others leave it out.", "The hull is built from a list of measured and predicted phases of these elements, in the same method. Most of those were relaxed by a learned potential and then loosely by DFT, which in a few left the potential's cell as it was.", "In our tests the cohesive energies of 22 transition metals missed by 0.4 eV per atom on average, and a compound carries its elements' errors in proportion.", "The states at the Fermi level are averaged over about 0.1 eV.", "A label such as Zr1 counts that element's sites, in the structure's order.", "The formation energy is relative to ω-Zr (lower in r²SCAN than its usual form), fcc Ir and N₂ molecules.", "Our list of phases has no other structure of this formula, so none was compared."], "structure": {"cell": {"a": 3.296, "b": 11.065, "c": 17.258}, "sites": [["Zr", "4a", 0, 0, 0], ["Zr", "4c", 0, 0.1526, 0.25], ["Zr", "8f", 0, 0.2752, 0.5795], ["Zr", "8f", 0, 0.4596, 0.1514], ["Ir", "4c", 0, 0.8381, 0.25], ["N", "8f", 0, 0.0953, 0.1197], ["N", "8f", 0, 0.3625, 0.0389]], "relaxed_in": "r²SCAN", "before_relaxation": {"source": "a calculated one from the Alexandria database", "space_group": "Cmcm", "cell": {"a": 3.32, "b": 11.132, "c": 17.343}, "sites": [["Zr", "4a", 0, 0, 0], ["Zr", "4c", 0, 0.1529, 0.25], ["Zr", "8f", 0, 0.2759, 0.5793], ["Zr", "8f", 0, 0.4595, 0.1504], ["Ir", "4c", 0, 0.8389, 0.25], ["N", "8f", 0, 0.095, 0.1205], ["N", "8f", 0, 0.3615, 0.0392]]}}, "values": {"formation_energy_eV_per_atom": -1.624, "energy_above_hull_meV_per_atom": 18, "cohesive_energy_eV_per_atom": 7.12, "band_gap_eV": 0.0, "states_at_fermi_level_per_eV_per_atom": 0.37, "unenhanced_sommerfeld_coefficient_mJ_per_K2_per_mol_of_atoms": 0.88, "density_g_per_cm3": 8.4, "volume_Å3_per_atom": 14.31, "magnetic_order": "none", "formation_energy_with_spin_orbit_eV_per_atom": -1.624, "band_gap_with_spin_orbit_eV": 0.0, "states_at_fermi_level_with_spin_orbit_per_eV_per_atom": 0.37, "dimensions_of_bonding": 3, "is_polar": false, "nearest_neighbours_Å": {"Zr–N": 2.22, "Zr–Ir": 2.63}, "neighbours": {"Zr1": "6 N (2 at 2.32 and 4 at 2.34 Å) and 12 Zr at 3.12 to 3.34 Å [ZrN₆ octahedron]", "Zr2": "2 N at 2.34 Å (149° apart), 2 Ir at 2.63 Å and 10 Zr (4 at 3.19, 2 at 3.30 and 4 at 3.47 Å)", "Zr3": "5 N (1 at 2.26, 2 at 2.29 and 2 at 2.35 Å), 12 Zr at 3.19 to 3.47 Å and 1 Ir at 3.20 Å", "Zr4": "3 N (1 at 2.22 and 2 at 2.30 Å), 2 Ir at 2.72 Å and 10 Zr at 3.12 to 3.40 Å", "Ir": "8 Zr (2 at 2.63, 4 at 2.72 and 2 at 3.20 Å)", "N1 and N2": "6 Zr at 2.22 to 2.35 Å"}, "shortest_distances_of_other_pairs_Å": {"Ir–Ir": 3.3}, "lowest_mixture_of_other_formulas": [{"formula": "ZrN", "space_group": "P6_3/mmc", "share_of_atoms": 0.545, "formation_energy_eV_per_atom": -1.953, "structure_is_from": "our own calculations"}, {"formula": "Zr3IrN", "space_group": "Cmcm", "share_of_atoms": 0.455, "formation_energy_eV_per_atom": -1.27, "structure_is_from": "Alexandria"}], "energy_above_that_mixture_meV_per_atom": 18}, "notes_on_the_results": {"notes": ["Through its 2 to 6 N, each Zr shares edges with 0 to 12 Zr, and corners with 6 to 10 Zr (Zr–N–Zr 87 to 179°). That count leaves out Ir.", "The ZrN in the mixture lies 16 meV per atom below a measured form, which is in space group Fm-3m (COD 1538058).", "No lower state came from starting with parallel spins."]}, "run_times": {"relaxation_and_ground_state": ["The learned potential PET-MAD, first guess at the structure, which DFT may not use (22 atoms): 12 s on 4 vCPUs (AMD EPYC).", "r²SCAN single point, 2 runs (22 atoms): 16 s (96 k-points, light settings) and 30 s (40 k-points, spin-polarised) on 4 vCPUs (Intel Xeon).", "r²SCAN single point, 3 runs (22 atoms): from 16 s to 23 s (both of those: 96 k-points, spin-polarised, light settings) on 16 vCPUs (Intel Xeon), summing to 60 s.", "r²SCAN relaxation, 2 runs (22 atoms): 21 s (160 k-points, 5 steps) and 41 s (300 k-points, 4 steps) on 16 vCPUs (Intel Xeon).", "r²SCAN single point with band energies (22 atoms, 160 k-points, bands at 143 k-points): 30 s on 16 vCPUs (Intel Xeon).", "r²SCAN single point with density of states (22 atoms, 54 k-points, 432-point k-mesh for the density of states): 27 s on 16 vCPUs (Intel Xeon).", "r²SCAN+SOC single point with density of states (22 atoms, 54 k-points, 432-point k-mesh for the density of states): 81 s on 16 vCPUs (Intel Xeon).", "Together these used 73 vCPU-minutes."]}}